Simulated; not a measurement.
{"formula": "RbIO4", "space_group": "I4_1/a", "property": "electronic permittivity and Born charges", "method": {"name": "HSE06 perturbation theory, with the ions held, on the structure from r²SCAN", "program": "dft", "known_error": "In our tests of HSE06 on 19 crystals without moments, the electronic permittivity was typically 2% from the measured one, and at worst 35% too low."}, "notes": ["The indices and the reflectance, at normal incidence, hold well below the gap and above the vibrations, and the polarisability is by Clausius and Mossotti's relation. A single permittivity is a mean over directions, and the single index and the reflectance follow from the mean electronic permittivity. The principal indices are listed lowest first, and the birefringence is their spread.", "Tensors have x along a and y in the plane of a and b, and a Born tensor is that of the atom at its site's listed position, with a row for each direction of the field.", "The structure's stability wasn't tested in HSE06.", "The values leave out spin–orbit coupling.", "The remaining notes are on the crystal's structure and ground state.", "The gap in r²SCAN is typically 20 to 30% too narrow, by our tests."], "structure": {"origin_choice": 2, "cell": {"a": 5.954, "c": 12.894}, "sites": [["Rb", "4a", 0, 0.25, 0.125], ["I", "4b", 0, 0.25, 0.625], ["O", "16f", 0.1263, 0.0386, 0.7027]], "relaxed_in": "r²SCAN", "starting_structure": "a measured one from the Crystallography Open Database"}, "values": {"electronic_permittivity": 2.49, "refractive_index": 1.58, "principal_refractive_indices": [1.572, 1.572, 1.59], "birefringence": 0.018, "reflectance_below_the_gap": 0.05, "electronic_polarisability_Å3_per_formula_unit": 9.06, "electronic_permittivity_tensor": [[2.47, 0, 0], [0, 2.47, 0], [0, 0, 2.53]], "born_charges_e": [{"site": "Rb", "mean": 1.34, "tensor": [[1.37, -0.05, 0], [0.05, 1.37, 0], [0, 0, 1.28]]}, {"site": "I", "mean": 3.27, "tensor": [[3.13, 0.11, 0], [-0.11, 3.13, 0], [0, 0, 3.55]]}, {"site": "O", "mean": -1.15, "tensor": [[-1.06, 0.2, -0.2], [0.23, -1.2, 0.24], [-0.19, 0.26, -1.21]]}]}, "measured": ["The measured refractive index is 1.621, for light polarised along c, by grain immersion in white light, on a powder (Swanson et al., NBS Monograph 25, Section 2, 1963).", "The measured refractive index is 1.603, for light polarised in the basal plane, by grain immersion in white light, on a powder (Swanson et al., NBS Monograph 25, Section 2, 1963).", "An index that is measured with visible or near-infrared light lies above its long-wavelength limit, and the more so the nearer the light is to the gap."], "ground_state": {"method": "r²SCAN", "program": "dft", "energy_above_hull_meV_per_atom": 93, "magnetic_order": "none"}, "run_times": {"this_property": ["HSE06 single point (12 atoms, 16 k-points): 9 s on 16 vCPUs (Intel Xeon).", "HSE06 DFPT permittivity and Born charges with their ground state (12 atoms, 16 k-points, further k-points of its own for the field's response): 39 s on 16 vCPUs (Intel Xeon).", "Together these used 13 vCPU-minutes."]}}